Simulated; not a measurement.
{"material": "A free film of tetragonal (P4₂/nmc) ZrO2 with (001) faces, 8 layers of cations thick, with its lattice free, bare", "series": ["A free film of tetragonal (P4₂/nmc) ZrO2 with (001) faces, 8 layers of cations thick, bare. What changes is the strain.", "A free film of tetragonal (P4₂/nmc) ZrO2 with (001) faces, with its lattice free, bare. What changes is the thickness.", "A free film of a compound in the phase tetragonal (P4₂/nmc) with (001) faces, 8 layers of cations thick, with its lattice free, bare. What changes is the compound.", "A free film of ZrO2 with faces that come from the fluorite cube's {100}, 8 layers of cations thick, with its lattice free, bare. What changes is the phase and its face."], "method": "Plane-wave PAW DFT in VASP 6.6.1, with static nuclei and a 600 eV cutoff, on a neutral periodic film of Zr16O32 with 14 Å of vacuum and a dipole correction. It was cut from the crystal's r²SCAN+rVV10 structure (indexed on a cell of 3.595, 3.595 and 5.204 Å at 90.0°, 90.0° and 90.0°), with a face of 5.084 × 5.084 Å at 90.0°. Energies are on a 2×2 k-mesh that is shifted off Γ. Levels are on a 2×2 one with Γ, which can miss a band's edge, and so are HSE06's energies, as differences from r²SCAN+rVV10's. One-shot HSE06 is HSE06's energy and levels on r²SCAN+rVV10's orbitals, without self-consistency. There is no vibrational energy, substrate or electrode. It began as the film that was found at that lattice with the help of the learned potential PET-MAD, whose search is in its own record, and r²SCAN+rVV10 then relaxed its atoms and its face's cell, with steps from PET-MAD. Areas are those before that, and its bonds are compared with the crystal's with that strain undone. Every atom was free, with no symmetry. The other functionals' values are single points on that structure and on its crystal's. By our own marks, a film keeps its phase if at most a twentieth of its middle layers' bonds break, as few are new, and as vectors they lie within 0.3 Å of the crystal's on average, and keep 40% of the differences between their lengths. A bond that moves by over 1.2 Å counts as broken.", "known_errors": ["r²SCAN+rVV10's bare surface energies, as means over Wulff shapes, against 17 measured on oxides, nearly all by calorimetry on powders: 28% off on average (our mark is 25%), and 7 are too large in size; the changes between them are 79% off (mark 50%), and 37 of 49 go the right way. This missed our marks. The measurements disagree too: monoclinic ZrO2 has 3.45 J/m² by its heat of solution (Radha et al., 2009), and 1.93 by that of adsorbing water (Drazin and Castro, 2015).", "r²SCAN+rVV10's shifts of the outer atoms, against 18 from diffraction on TiO2, Al2O3, MgO and ZnO: 64% off on average (our mark is 40%), and 12 are too large in size; 16 of 18 have the right sign. This missed our marks.", "The crystals' ionisation energies in HSE06, one-shot or self-consistent, against 9 from photoemission on oxides and GaN: 7% off on average (our mark is 10%), and 3 are too large in size; the changes between them are 71% off (mark 50%), and 24 of 27 go the right way. This missed our marks.", "A search with twice the effort, from another seed, found a lower form, by over 0.02 J/m², in 0 of 40 bare films that keep their phase. The largest gain was 0.00 J/m², or 0% of their mean surface energy.", "The records give the forms so found, but a film with no such start may have missed as much.", "In PBEsol, Quantum ESPRESSO's energies for each area differ from VASP's by 1.1% on average, in 82 of our bare films.", "On average over the 319 of our bare ZrO2 films that had both, one-shot HSE06 differs from self-consistent HSE06 by 0.2% in the energy for each area, +0.05 eV (+0.6%) in the ionisation energy and +0.12 eV (+2.4%) in the gap."], "doubts": ["Some of these results are doubtful; see the notes after them."], "thickness_at_the_crystal's_density_nm": 2.08, "energies": {"about": "The film's energy over that of its crystal, for the area of its two faces, so it's their mean.", "excess_energy_J_per_m2": {"r²SCAN+rVV10": 1.304, "r²SCAN": 1.032, "PBEsol": 0.971, "LDA": 1.276, "one-shot HSE06": 0.878, "HSE06": 0.884, "spread_as_percent_of_the_main_value": 33}, "the_compound's_usual_phase": "monoclinic (P2₁/c)", "the_film's_energy_over_that_phase's_crystal_meV_per_cation": {"r²SCAN+rVV10": 323.8, "r²SCAN": 287.8, "PBEsol": 274.4, "LDA": 312.1, "one-shot HSE06": 273.6, "HSE06": 273.5}, "its_own_crystal's_part_of_that_meV_per_cation": {"r²SCAN+rVV10": 60.9, "r²SCAN": 79.8, "PBEsol": 78.7, "LDA": 54.7, "one-shot HSE06": 96.6, "HSE06": 95.3}}, "r²SCAN+rVV10_stress": {"principal_strains_percent": [6.57, -5.49], "energy_gained_by_freeing_the_lattice_meV_per_cation": 69.6}, "levels_eV": {"the_top's_vacuum_over_the_bottom's": {"r²SCAN+rVV10": 0.0, "r²SCAN": 0.0, "PBEsol": 0.0, "LDA": 0.0, "HSE06": 0.0}, "about_the_edges": "Against the vacuum beside each face. The film's own edges are its last filled and first empty levels, wherever in the film they lie. The levels' k-mesh misses the film's lowest empty level, so its electron affinity and gap aren't given.", "the_film's_own_edges": {"r²SCAN+rVV10": {"top": {"ionisation_energy": 8.26}, "bottom": {"ionisation_energy": 8.26}}, "one-shot HSE06": {"top": {"ionisation_energy": 9.03}, "bottom": {"ionisation_energy": 9.03}}, "HSE06": {"top": {"ionisation_energy": 9.02}, "bottom": {"ionisation_energy": 9.02}}}}, "r²SCAN+rVV10_structure": {"about": "Coordinations are Hoppe's effective ones, with their weighted bond lengths. An anion's charge is Bader's, with its hydrogens'. A face's anions are those down to 1.2 Å under its outer layer of cations.", "space_group_within_0.05_A": "Pmn2_1", "its_cut_leaves_two_like_faces": true, "the_crystal": {"coordination": 6.7, "bond_A": 2.156, "bader_charge_e": 2.69, "anions": ["8 O on 4 cations at 2.23 Å, -1.34 e"]}, "layers_of_cations_from_the_top": {"coordination": [5.1, 6.2, 6.6, 6.6, 6.6, 6.6, 6.2, 5.1], "bond_A": [2.074, 2.126, 2.141, 2.14, 2.14, 2.141, 2.126, 2.074], "bader_charge_e": [2.62, 2.66, 2.67, 2.67, 2.67, 2.67, 2.66, 2.62]}, "spacings_between_them_A": [2.482, 2.747, 2.467, 2.737, 2.467, 2.748, 2.482], "their_changes_from_the_crystal's_percent": [-4.6, 5.6, -5.2, 5.2, -5.2, 5.6, -4.6], "each_face's_anions_and_any_foreign_ones_inside": {"top": ["2 O on 2 cations at 1.99 Å, -1.25 e", "2 O on 4 cations at 2.23 Å, -1.37 e"], "bottom": ["2 O on 2 cations at 1.99 Å, -1.25 e", "2 O on 4 cations at 2.23 Å, -1.37 e"]}, "cell_A": [[5.111, 0.307, 0.0], [0.307, 5.111, 0.0], [0.0, 0.0, 34.2]], "fractional_positions": {"O": "0.2344 0.7315 0.7953; 0.7344 0.2315 0.7953; 0.2347 0.2317 0.7406; 0.7347 0.7317 0.7406; 0.2381 0.7351 0.7179; 0.7381 0.2351 0.7179; 0.3027 0.2996 0.6633; 0.8027 0.7996 0.6633; 0.3052 0.8021 0.6414; 0.8052 0.3021 0.6414; 0.2343 0.2313 0.5848; 0.7343 0.7313 0.5848; 0.2343 0.7312 0.5673; 0.7343 0.2312 0.5673; 0.8061 0.8031 0.5104; 0.3061 0.3031 0.5104; 0.3060 0.8032 0.4896; 0.8060 0.3032 0.4896; 0.2340 0.2314 0.4327; 0.7340 0.7314 0.4327; 0.2339 0.7313 0.4152; 0.7339 0.2313 0.4152; 0.3043 0.3021 0.3586; 0.8043 0.8021 0.3586; 0.8017 0.2998 0.3367; 0.3017 0.7998 0.3367; 0.7370 0.7353 0.2821; 0.2370 0.2353 0.2821; 0.7336 0.2320 0.2595; 0.2336 0.7319 0.2595; 0.7330 0.7317 0.2047; 0.2330 0.2317 0.2047", "Zr": "0.9845 0.9817 0.7651; 0.4845 0.4817 0.7651; 0.4825 0.9796 0.6925; 0.9825 0.4796 0.6925; 0.9808 0.9778 0.6122; 0.4808 0.4778 0.6122; 0.4803 0.9773 0.5400; 0.9803 0.4773 0.5400; 0.9801 0.9773 0.4600; 0.4801 0.4773 0.4600; 0.4802 0.9779 0.3879; 0.9802 0.4779 0.3879; 0.9815 0.9797 0.3075; 0.4815 0.4797 0.3075; 0.4832 0.9821 0.2349; 0.9832 0.4821 0.2349"}}, "notes_on_the_results": {"doubts": ["This film has left the phase that it was cut from, so its values are those of what it became, and its energy for each area isn't that phase's surface energy. "]}, "run_times": ["a crystal's r²SCAN+rVV10 relaxation in VASP, with steps from PET-MAD, 10 runs (12 to 24 atoms): 274 to 1,537 s each on 16 vCPUs (AMD EPYC, Intel Xeon).", "a search of the faces with the learned potential PET-MAD, 2 runs (48 atoms): 147 to 295 s each on 16 vCPUs (AMD EPYC, Intel Xeon).", "a film's r²SCAN+rVV10 relaxation in VASP, with steps from PET-MAD, 4 runs (48 atoms): 805 to 2,186 s each on 16 vCPUs (AMD EPYC, Intel Xeon).", "relaxations with the learned potential PET-MAD (48 atoms): 62 s on 8 vCPUs (AMD EPYC).", "a film's single points in VASP, in r²SCAN+rVV10, r²SCAN, PBEsol and the LDA, with Bader's charges by critic2 (48 atoms): 1,168 s on 16 vCPUs (AMD EPYC).", "a film's one-shot HSE06 single point in VASP, after one in r²SCAN+rVV10 (48 atoms): 538 s on 16 vCPUs (AMD EPYC).", "a film's HSE06 single point in VASP, after one in r²SCAN+rVV10 (48 atoms): 3,505 s on 32 vCPUs (AMD EPYC).", "a crystal's single points in VASP, in r²SCAN+rVV10, r²SCAN, PBEsol and the LDA, with Bader's charges by critic2 (12 atoms): 151 s on 8 vCPUs (AMD EPYC).", "a crystal's one-shot HSE06 single point in VASP, after one in r²SCAN+rVV10, 3 runs (12 atoms): 97 to 197 s each on 8 vCPUs (AMD EPYC).", "a crystal's HSE06 single point in VASP, after one in r²SCAN+rVV10 (12 atoms): 714 s on 16 vCPUs (AMD EPYC).", "a crystal's single points in VASP, in r²SCAN+rVV10, r²SCAN, PBEsol and the LDA, with Bader's charges by critic2, 2 runs (12 atoms): 155 to 179 s each on 16 vCPUs (AMD EPYC).", "a crystal's HSE06 single point in VASP, after one in r²SCAN+rVV10, 2 runs (12 atoms): 952 to 1,148 s each on 32 vCPUs (AMD EPYC).", "a crystal's r²SCAN+rVV10 relaxation in VASP, with steps from PET-MAD, 2 runs (12 atoms): 330 to 446 s each on 8 vCPUs (Intel Xeon)."]}